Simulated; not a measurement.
{"formula": "SmF3", "space_group": "Pnma", "property": "refractive index and optical absorption", "method": {"name": "r²SCAN by independent particles, moved to HSE06's gap, without excitons, local fields, phonons or spin–orbit coupling", "program": "our DFT code"}, "notes": ["The 4f electrons of Sm are held in the core, so every transition from or to them is missing, and the real crystal can absorb light below these onsets.", "The onsets rest on HSE06's gap, which is too narrow in such halides, and leave out excitons, which lower a real edge and so take back part of that error. In our tests on five, that gap lay from 1.5 eV under the measured edge of absorption to 0.3 above it.", "Coordinates of k are in the reciprocal axes of the conventional cell.", "The remaining notes are on the crystal's structure and ground state.", "Sm is calculated as trivalent, with its 4f electrons held in the core, so their moment and levels are left out. Its PAW file is pslibrary's, regenerated with an added f projector that was set by agreement with VASP.", "Sm's empty 4f level may really lie below the conduction band, and narrow the gap.", "The gap in r²SCAN is usually too narrow, unless a real 4f level lies inside it."], "structure": {"cell": {"a": 6.637, "b": 7.023, "c": 4.385}, "sites": [["Sm", "4c", 0.1318, 0.25, 0.0657], ["F", "4c", 0.4811, 0.25, 0.9241], ["F", "8d", 0.1652, 0.5647, 0.8922]], "relaxed_in": "r²SCAN", "starting_structure": "a measured one from the Crystallography Open Database"}, "values": {"refractive_index_at_long_wavelengths": 1.58, "electronic_permittivity": 2.51, "refractive_index_at_589_nm": 1.59, "refractive_index_at_589_nm_by_polarisation": {"along a": 1.61, "along b": 1.6, "along c": 1.58}, "birefringence_at_long_wavelengths": 0.031, "birefringence_at_589_nm": 0.032, "abbe_number": 98, "onset_of_direct_absorption_at_1_per_μm_eV": 10.26, "onset_above_band_gap_eV": 0.07, "onset_of_direct_absorption_at_10_per_μm_eV": 10.53, "direct_absorption_at_589_nm_per_μm": 0, "efficiency_of_an_ideal_solar_cell_0.5_μm_thick_by_direct_absorption_percent": 0.0}, "measured": ["Measured on SmF3 (phase not stated): refractive index 1.595 (at 589 nm).", "Measured on SmF3 (phase not stated): refractive index 1.595 (at 589 nm, only one index listed)."], "ground_state": {"method": "r²SCAN", "program": "our DFT code", "energy_above_hull_meV_per_atom": 0, "magnetic_order_without_4f_moments": "none"}, "notes_on_the_results": {"notes": ["Every transition is moved up by 1.44 eV, which makes the least direct gap 10.19 eV, as in HSE06. That is also its band gap.", "The transition across r²SCAN's least direct gap, at a point near k = (0.04, 0, 0.47), is weak: its Kane energy 2|p|²/m is 0.02 eV, as a mean over polarisations (0.00 along a, 0.05 along b and 0.00 along c). Several states lie at each end, and the Kane energy is summed over those at one end. The first transition at that point whose mean Kane energy is 1 eV or more lies 0.51 eV higher.", "Some polarisation reaches 1 per μm at 10.23 eV, and at 10.40 eV all of them do, a spread of 0.16 eV. By axis, it is first reached at 10.40 eV along a, 10.31 eV along b and 10.23 eV along c.", "Up to 17 eV, the mean ε₂, smoothed, has a peak of 6.1 at 12.1 eV."], "on_the_method": {"known_error": "We have no test with 4f electrons held in the core, and in our tests on 54 other crystals with direct gaps over 1.2 eV, it missed the refractive index measured below the gap by 3% on average."}}, "run_times": {"this_property": ["Our DFT code, HSE06 single point with band energies (16 atoms, 45 k-points, bands at 11 k-points): 2.0 min on 16 vCPUs (AMD EPYC).", "Our DFT code, r²SCAN single point with independent-particle optics, 2 runs (16 atoms, 90 k-points): 10 s (1 k-point for the optics, 60 empty bands) and 1.9 min (78 empty bands) on 4 vCPUs (AMD EPYC).", "Together these used 41 vCPU-minutes."]}}